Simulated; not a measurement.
{"formula": "LiCa2AcSe4", "space_group": "P2/m", "property": "spin–orbit splittings at the band edges", "method": {"name": "r²SCAN with spin–orbit coupling", "program": "dft", "known_error": "In our tests on 11 semiconductors with no atom heavier than tellurium, r²SCAN's split-off energies were typically 5% under the measured ones (in Carrier and Wei, arXiv:cond-mat/0403409), while its gaps are usually too narrow, and its spin splittings have had only one test against measurement (Sakano et al., arXiv:1205.3005)."}, "notes": ["The bands, and so the gap, were made self-consistent with spin–orbit coupling, with no atom moved.", "The crystal has an inversion, which with time reversal keeps every level twofold, so no band's spins are split.", "The remaining notes are on the crystal's structure and ground state.", "The gap in r²SCAN+rVV10 is typically 20 to 30% too narrow, by our tests."], "structure": {"cell": {"a": 7.22, "b": 4.297, "c": 7.389, "beta": 108.92}, "sites": [["Li", "1a", 0, 0, 0], ["Ca", "1f", 0, 0.5, 0.5], ["Ca", "1g", 0.5, 0, 0.5], ["Ac", "1e", 0.5, 0.5, 0], ["Se", "2m", 0.2379, 0, 0.7423], ["Se", "2n", 0.2479, 0.5, 0.258]], "relaxed_in": "r²SCAN+rVV10", "starting_structure": "a calculated one from the Alexandria database"}, "values": {"r²SCAN_gap_without_the_coupling_eV": 1.92, "r²SCAN_gap_with_the_coupling_eV": 1.83, "valence_top_at": "Γ", "conduction_bottom_at": "Γ", "valence_split_off_energy_eV": 0.38, "valence_spin_splitting_meV": 0, "valence_spin_splitting_coefficient_α_eV_Å": 0, "conduction_spin_splitting_meV": 0, "conduction_spin_splitting_coefficient_α_eV_Å": 0}, "ground_state": {"method": "r²SCAN+rVV10", "program": "dft", "energy_above_hull_meV_per_atom": 66, "magnetic_order": "none"}, "notes_on_the_results": {"notes": ["Without the coupling, the valence edge at Γ has three levels within 116 meV. With it, the second pair of levels there lies 73 meV lower than the first, and the third 424 meV lower. That fits one threefold level which the crystal field has split, with a split-off energy of 378 meV, though the levels' orbitals weren't examined.", "Without the coupling, the conduction edge isn't a threefold level that lies clear of the other bands, so it gets no split-off energy."]}, "run_times": {"this_property": ["r²SCAN single point, 2 runs (8 atoms): 10 s (48 k-points) and 21 s (180 k-points) on 4 vCPUs (Intel Xeon).", "r²SCAN single point with band energies, 2 runs (8 atoms, 48 k-points): 12 s (bands at 5 k-points) and 32 s (bands at 111 k-points) on 4 vCPUs (Intel Xeon).", "r²SCAN+SOC single point with band energies (8 atoms, 48 k-points, with a search for the band edges over many further k-points): 4.2 min on 16 vCPUs (Intel Xeon).", "Together these used 71 vCPU-minutes."]}}